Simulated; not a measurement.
{"formula": "Hf3SnO8", "space_group": "P2", "property": "surface energy and band edges", "of": {"face": "(1 1 0)", "terminations": ["2 O, with 2 Hf at 0.57 Å beneath it as cut", "2 O, with HfSn at 0.58 Å beneath it as cut"]}, "method": {"name": "r²SCAN on a slab", "program": "dft"}, "notes": ["The cut breaks 7.6 Hf–O (2.02 to 2.05 Å) and 2.5 Sn–O (2.03 Å) bonds per nm², for the two new faces together.", "The slab's two sides differ, so its energy and stress are their means, and any pair of numbers is in the order of the terminations.", "The slab is bare and stoichiometric. A learned potential (PET-OMat) chose its cut.", "The values leave out spin–orbit coupling.", "The remaining notes are on the crystal's structure and ground state.", "The gap in r²SCAN is typically 20 to 30% too narrow, by our tests."], "caution": "Some of these results are doubtful; see the notes after them.", "values": {"mean_surface_energy_J_per_m2": null, "ionisation_energy_eV": null, "electron_affinity_eV": null}, "structure": {"cell": {"a": 4.882, "b": 5.728, "c": 5.217, "beta": 90.51}, "sites": [["Hf", "1a", 0, 0, 0], ["Hf", "1b", 0, 0.6424, 0.5], ["Hf", "1c", 0.5, 0.4998, 0], ["Sn", "1d", 0.5, 0.1474, 0.5], ["O", "2e", 0.2208, 0.7115, 0.83], ["O", "2e", 0.231, 0.9239, 0.329], ["O", "2e", 0.2729, 0.4225, 0.3251], ["O", "2e", 0.2752, 0.2105, 0.8249]], "relaxed_in": "r²SCAN", "starting_structure": "a calculated one from the Materials Project", "slab": {"atoms": 60, "thickness_A": 18.6, "surface_cell": {"a": 5.22, "b": 7.53, "gamma": 89.7}}}, "ground_state": {"method": "r²SCAN", "program": "dft", "energy_above_hull_meV_per_atom": 34, "magnetic_order": "none"}, "notes_on_the_results": {"notes": ["As cut, the slab has an electric field inside, from a polar cut or from charge that passes between its sides, and it wasn't relaxed. Another termination of this face needn't have one. Such a field tilts a slab's levels, and makes its energy depend on its thickness. So its figures are unreliable, and none is given as a value."], "on_the_method": {"known_error": "None applies, since it gives no value."}}, "run_times": {"this_property": ["The learned potential PET-OMat, first guess at the structure, which DFT may not use (12 atoms): 9 s on 4 vCPUs (AMD EPYC).", "The learned potential PET-OMat, screening and relaxations of candidate slabs, 5 runs (at most 128 atoms): from 1.7 min (1 face) to 7.6 min (13 faces) on 16 vCPUs (AMD EPYC), summing to 17 min.", "r²SCAN single point, 6 runs: from 19 s (24 atoms, 20 k-points, cell with vacuum) to 6.8 min (60 atoms, 88 k-points, cell with vacuum) on 16 vCPUs, summing to 14 min.", "r²SCAN single point, 8 runs: from 10 s (12 atoms, 100 k-points) to 5.6 min (60 atoms, 12 k-points, cell with vacuum) on 4 vCPUs, summing to 13 min.", "r²SCAN single point, 6 runs: from 24 s (36 atoms, 20 k-points, cell with vacuum) to 2.3 min (60 atoms, 84 k-points, cell with vacuum) on 16 vCPUs (AMD EPYC), summing to 5.2 min.", "r²SCAN single point (24 atoms, 9 k-points, cell with vacuum): 27 s on 4 vCPUs (AMD EPYC).", "r²SCAN relaxation in a fixed cell (24 atoms, 12 k-points, cell with vacuum, 5 steps): 30 s on 16 vCPUs (AMD EPYC).", "r²SCAN relaxation in a fixed cell (36 atoms, 12 k-points, cell with vacuum, 7 steps): 31 s on 16 vCPUs (AMD EPYC).", "r²SCAN single point with band energies (36 atoms, 20 k-points, bands at 38 k-points, cell with vacuum): 1.9 min on 16 vCPUs (AMD EPYC).", "r²SCAN single point with band energies (12 atoms, 36 k-points, bands at 1 k-point): 8 s on 4 vCPUs (AMD EPYC).", "HSE06 single point with band energies (12 atoms, 36 k-points, bands at 2 k-points): 15 s on 16 vCPUs (AMD EPYC).", "HSE06 single point (24 atoms, 9 k-points, cell with vacuum): 36 s on 16 vCPUs (AMD EPYC).", "r²SCAN single point with band energies (12 atoms, 54 k-points, bands at 1 k-point): 14 s on 4 vCPUs (Intel Xeon Platinum 8175M).", "Together these used 12 vCPU-hours.", "These runs were for 7 cuts of its faces together."]}}